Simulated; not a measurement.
{"formula": "BaSi6N8", "space_group": "Imm2", "property": "point defect", "of": {"defect": "Si vacancy", "site": ["Si", "4d", 0, 0.3715, 0.4835]}, "method": {"name": "r²SCAN supercell at one k-point, searched from several starting structures in PBEsol, corrected for its size, and set against HSE06's band edges", "program": "VASP 6.6.1, with our DFT code for the band edges and the permittivity, and pydefect 0.10.1 for the correction", "known_error": "This sort of defect wasn't checked systematically, but donors' levels deeper than 0.1 eV were 0.4 eV from measured ones on average, and anion vacancies' 0.6 eV; formation energies were 0.5 eV off for Schottky and Frenkel pairs, nearly all in halides, and a like calculation of neutral oxygen vacancies was 0.8 eV off."}, "notes": ["N₂ is taken as no richer than at 1000 K and 1 bar, and all else is at 0 K.", "The remaining notes are on the crystal's structure and ground state.", "The gap in r²SCAN is typically 20 to 30% too narrow, by our tests."], "caution": "Some of these results are doubtful; see the notes after them.", "structure": {"cell": {"a": 7.938, "b": 9.356, "c": 4.841}, "sites": [["Ba", "2a", 0, 0, 0], ["Si", "4d", 0, 0.3715, 0.4835], ["Si", "8e", 0.2011, 0.3392, 0.9884], ["N", "4c", 0.2154, 0, 0.5445], ["N", "4d", 0, 0.3176, 0.1386], ["N", "8e", 0.1794, 0.2982, 0.6371]], "relaxed_in": "r²SCAN", "starting_structure": "a calculated one from the Materials Project"}, "values": {"host_band_gap_eV": 4.52, "stable_charges": null, "transition_levels": [{"charges": "+4/+2", "above_valence_band_eV": 0.45, "below_conduction_band_eV": 4.07}, {"charges": "+2/+1", "above_valence_band_eV": 0.82, "below_conduction_band_eV": 3.7}, {"charges": "+1/0", "above_valence_band_eV": null, "below_conduction_band_eV": null}, {"charges": "0/-1", "above_valence_band_eV": null, "below_conduction_band_eV": null}, {"charges": "-1/-2", "above_valence_band_eV": 1.92, "below_conduction_band_eV": 2.59}, {"charges": "-2/-3", "above_valence_band_eV": 2.92, "below_conduction_band_eV": 1.6}, {"charges": "-3/-4", "above_valence_band_eV": 4.22, "below_conduction_band_eV": 0.29}], "formation_energy_with_fermi_level_at_valence_band_top_eV": {"+4": 5.63, "+3": 6.17, "+2": 6.53, "+1": 7.35, "0": null, "-1": 9.12, "-2": 11.04, "-3": 13.96, "-4": 18.18}, "formation_energy_with_fermi_level_in_mid_gap_eV": 6.53, "growth_for_these_energies": {"favours_the_defect": "most", "chemical_potentials_from_elements_at_0_K_eV": {"Si": -0.48}, "in_equilibrium_with": ["solid BaSi₇N₁₀ from the Materials Project", "solid Ba₂Si₅N₈ from the Materials Project"]}, "opposite_growth": {"chemical_potentials_from_elements_at_0_K_eV": {"Si": 0.0}, "in_equilibrium_with": ["elemental Si"], "adds_to_formation_energy_eV": 0.48}, "unpaired_electrons": {"+4": 0, "+2": 0, "+1": 1, "0": 0, "-1": 1, "-2": 0, "-3": 1, "-4": 0}, "capture_of_a_carrier": {"charge_before": -1, "captures": "electron", "zero_phonon_line_eV": 2.59, "relaxation_energy_eV": 0.75, "mean_phonon_energy_meV": 89, "huang_rhys_factor": 8.4, "classical_barrier_to_nonradiative_capture_eV": 1.13, "emission_peak_if_radiative_eV": 1.84, "emission_width_at_300_K_eV": 0.63}}, "ground_state": {"method": "r²SCAN", "program": "our DFT code", "energy_above_hull_meV_per_atom": 0, "magnetic_order": "none"}, "notes_on_the_results": {"notes": ["Charges from +4 to −4 were calculated, in a supercell of 90 atoms whose images lie 9.7 Å apart. There, at one mean-value k-point, away from Γ, VASP relaxed 31 defect structures with PBEsol, and then, with r²SCAN, the best at each charge that the defect held. A relaxation stops, often at its first step in the second functional, once it is predicted to gain under 4 meV more in the first or 8 meV in the second, and that gain is counted. One that runs out of steps may have up to 50 meV left. The size correction (after Kumagai and Oba) uses a static permittivity of 10.2 to 11.1 by axis. Of two sites it is on the one that is lowest at a charge of 0, by 2.69 eV in PBEsol. Its other charges were started only there, and on another site its levels may differ.", "Aligned by the mean electrostatic potential, HSE06's valence-band top lies 0.61 eV below r²SCAN's, and its conduction-band bottom 0.14 eV above r²SCAN's, whose gap is 3.77 eV with the supercell's settings. Unless it is said below, a deep level stays put while those edges move, so its depth changes by that edge's shift.", "The level (+4/+2) takes more than one electron at once, but there the charge +3 lies 0.08 eV higher, so near that a negative U isn't shown.", "At a charge of −1, with one unpaired electron and 66% of the atoms' spin on one N, its 3 nearest N (at first 1.75 Å away) move about 0.15 Å outwards. At a charge of +1, with one unpaired electron and 77% of the atoms' spin on two N, one N atom nearby moves 2.2 Å, into the empty site, and then has 2 N at 1.43 Å. At a charge of +2, one N atom nearby moves 1.9 Å, into the empty site, and then has 2 N at 1.35 Å. At a charge of −2, its 3 nearest N (at first 1.75 Å away) move about 0.15 Å outwards. At a charge of −3, with one unpaired electron and 55% of the atoms' spin on one Si, its 3 nearest N (at first 1.75 Å away) move about 0.2 Å outwards.", "At a charge of −1 the defect can capture an electron from the conduction-band bottom, which frees 2.59 eV. The atoms then move, by 1.8 amu^½ Å in mass-weighted distance, and give 0.75 eV to phonons, so the emission peaks at 1.84 eV. Of that relaxation, 0.22 eV is the correction for the cell's size, mostly for the ions' polarisation beyond it. The motion and its forces are only those within the cell. By the forces that set off that motion, the phonons' mean energy is 89 meV, and so the Huang–Rhys factor is 8.4. That makes the band 0.61 eV wide at half its height in the cold, and 0.63 eV at 300 K. The two states' parabolas cross 1.1 eV up, which is the classical barrier to capture without light. Any error in HSE06's gap passes into these energies. Stiff modes rule the phonons' mean energy, so the Huang–Rhys factor is a lower bound. The electron is taken from its band's edge, though by this method it first traps itself in this crystal, by perhaps 0.38 eV, which would lower the zero-phonon line by as much. In our tests in GaN, this method's emission peaks were 0.15 to 0.9 eV too low.", "That near the conduction-band bottom, and at so high a charge, (−3/−4) may not lie in the gap at all, given the error of the correction for the cell's size.", "The closed shell at a charge of 0 came out unstable beside a stable open one, from whose structure it wasn't started. So a lower form or spin of it may have been missed, and its energy and levels aren't settled. Two or more of the vacancy's holes can bond the anions around it in many ways, and the search began from few of those. In our tests on cations' vacancies a wider one lowered some states by over 1 eV, and changed the stable charges of 25 of 38, mostly by adding a positive one low in the gap. So at the charges that hold that many holes the energy may be too high, and a stable charge or a level may be missing or wrong.", "These numbers aren't settled, and are only for information. The charges that came out stable are +4, +2, +1, −1, −2, −3 and −4. With the Fermi level at the valence-band top, the formation energy came out at 8.69 eV at a charge of 0. Counted from the valence-band top, the runs put the level (+1/−1) at 0.88 eV.", "The size correction reaches 3.5 eV, so the energy at a charge of +4, −3 and −4 is less sure. The level (+4/+2) lies inside r²SCAN's own valence band, and would leave the gap if it moved with that edge to HSE06's. By this method, the last electron at a charge of −4 is bound hardly more deeply, if at all, than one that traps itself in the perfect crystal, which gains perhaps 0.38 eV with its self-interaction avoided. So it may belong or pass to the host, and that charge may not be stable. Its structure at a charge of +4, 0 and −4 isn't described here, and may differ by bonds that are broken or made. Only the nearest neighbours are listed, so longer bonds may be left out. HSE06 often makes so wide a gap too narrow, by a few tenths of an eV or, in the widest, by over 2 eV, so levels may lie further from one edge or both than is given, and one just inside the true gap may be missed. The edges' error also passes into the formation energies of charged states, and of those with a shallow or localised carrier."]}, "run_times": {"this_property": ["Our DFT code, r²SCAN single point (15 atoms, 45 k-points): 5 s on 4 vCPUs (AMD EPYC).", "Our DFT code, HSE06 single point with band energies (15 atoms, 32 k-points, bands at 2 k-points): 37 s on 16 vCPUs (AMD EPYC).", "Our DFT code, r²SCAN single point with band energies (15 atoms, 135 k-points, bands at 4 k-points): 9 s on 4 vCPUs (AMD EPYC).", "Our DFT code, r²SCAN DFPT Γ-point phonons, permittivity and Born charges with their ground state (15 atoms, 45 k-points, further k-points of its own for the field's response): 22 s on 16 vCPUs (AMD EPYC).", "pydefect, finite-size charge corrections, 35 runs: 2 to 5 s each on 4 vCPUs, summing to 1.7 min.", "Its runs, timed or not, include those on the perfect crystal, and any on an element, but not those behind its hull of competing phases."]}}